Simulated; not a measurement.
{"formula": "CsTlCO3", "space_group": "C2/m", "property": "refractive index and optical absorption", "method": {"name": "r²SCAN by independent particles, moved to HSE06's gap, without excitons, local fields, phonons or spin–orbit coupling", "program": "dft", "known_error": "In our tests on 54 crystals with direct gaps over 1.2 eV, it missed the refractive index measured below the gap by 3% on average, while Abbe numbers were about a quarter too high, and absorption near the edge was often only half the measured."}, "notes": ["Local fields, which are strong in a molecule or a molecular ion, would lower the index most along its bonds, and can halve the birefringence, though they hardly changed a carbonate's. If p, d or f levels of Tl form a band edge, spin–orbit coupling mixes them, which can brighten a weak or forbidden transition, though not one that parity forbids, and can shrink the spread between polarisations.", "Coordinates of k are in the reciprocal axes of the conventional cell.", "The remaining notes are on the crystal's structure and ground state.", "The gap in r²SCAN is typically 20 to 30% too narrow, by our tests."], "caution": "Some of these results are doubtful; see the notes after them.", "values": {"refractive_index_at_long_wavelengths": 1.76, "electronic_permittivity": 3.11, "refractive_index_at_589_nm": 1.8, "refractive_index_at_589_nm_by_polarisation": {"at 16° from a": 1.73, "along b": 1.83, "at 22° from c": 1.86}, "birefringence_at_long_wavelengths": 0.115, "birefringence_at_589_nm": 0.128, "abbe_number": 25, "onset_of_direct_absorption_at_1_per_μm_eV": 4.19, "onset_above_band_gap_eV": 0.04, "onset_of_direct_absorption_at_10_per_μm_eV": 4.96, "direct_absorption_at_589_nm_per_μm": 0, "efficiency_of_an_ideal_solar_cell_0.5_μm_thick_by_direct_absorption_percent": 0.0}, "structure": {"cell": {"a": 13.872, "b": 5.341, "c": 8.811, "beta": 127.58}, "sites": [["Cs", "4i", 0.0854, 0, 0.2826], ["Tl", "4i", 0.3343, 0, 0.2261], ["C", "4i", 0.3285, 0, 0.8774], ["O", "4i", 0.2912, 0, 0.7055], ["O", "8j", 0.1524, 0.2914, 0.031]], "relaxed_in": "r²SCAN", "starting_structure": "a calculated one, made by putting other elements into a structure from the Materials Project or the Crystallography Open Database and relaxing it with the learned potential PET-OMat"}, "ground_state": {"method": "r²SCAN", "program": "dft", "energy_above_hull_meV_per_atom": 0, "magnetic_order": "none"}, "notes_on_the_results": {"notes": ["Every transition is moved up by 0.64 eV, which makes the least direct gap 4.18 eV, as in HSE06. The band gap in HSE06 is 4.15 eV, and without phonons nothing is absorbed between the two.", "The transition across r²SCAN's least direct gap, at a point near k = (0, 0.47, 0), is weak: its Kane energy 2|p|²/m is 0.43 eV, as a mean over polarisations. The first transition at that point whose mean Kane energy is 1 eV or more lies 0.81 eV higher.", "Some polarisation reaches 1 per μm at 4.18 eV, and at 4.56 eV all of them do, a spread of 0.39 eV. The first polarisation lies perpendicular to the ab plane and the last at 24° from a, 66° apart.", "Up to 11 eV, the mean ε₂, smoothed by 0.1 eV, has peaks of 3.0 at 5.2 eV, 3.8 at 6.3 eV and 3.8 at 8.5 eV.", "Spin–orbit coupling, which is left out, narrows the least direct gap by 0.09 eV, and may move the onsets by as much.", "The onsets share the error of HSE06's gap. In our tests on crystals other than halides to which it gave 4 to 6 eV, HSE06 missed 14 measured band gaps by 0.4 eV on average, nearly always too narrow, and 28 edges of absorption by as much, either way."]}, "run_times": {"this_property": ["HSE06 single point with band energies (12 atoms, 30 k-points, bands at 9 k-points): 24 s on 16 vCPUs (Intel Xeon).", "r²SCAN single point with independent-particle optics (12 atoms, 72 k-points, 36-point k-mesh for the optics, 94 bands, k·p interpolation between the k-points): 85 s on 4 vCPUs (Intel Xeon).", "r²SCAN single point with independent-particle optics (12 atoms, 72 k-points, 1 k-point for the optics, 26 empty bands): 38 s on 4 vCPUs (Intel Xeon).", "Together these used 15 vCPU-minutes."]}}